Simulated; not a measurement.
{"formula": "BaTi3(BO3)4", "space_group": "C2", "property": "electronic permittivity and Born charges", "method": {"name": "HSE06 perturbation theory, with the ions held, on the structure from r²SCAN+U (U = 1.4 eV on Ti), in its magnetic order", "program": "dft", "known_error": "In our tests of HSE06 on 15 magnetic insulators, beside four in which it gave no value or didn't finish, the electronic permittivity was typically 6% from the measured one, and no crystal's mean error was much over 10%, except in two compounds of Eu, whose values were 20 and 51% too high."}, "notes": ["The indices and the reflectance, at normal incidence, hold well below the gap and above the vibrations, and the polarisability is by Clausius and Mossotti's relation. A single permittivity is a mean over directions, and the single index and the reflectance follow from the mean electronic permittivity. The principal indices are listed lowest first, and the birefringence is their spread.", "Tensors have x along a and y in the plane of a and b, and a Born tensor is that of the atom at its site's listed position, with a row for each direction of the field. An element's sites are numbered in the structure's order.", "The structure's stability wasn't tested in HSE06.", "The remaining notes are on the crystal's structure and ground state.", "r²SCAN+U can choose the wrong magnetic order, or give one to a crystal that really has none.", "A U can give moments to a compound with one d electron that really has none, as it does the metal SrVO₃, and VO₂, whose ions really pair.", "With a U, an order of the d orbitals can distort a crystal far more than it really does."], "caution": "Some of these results are doubtful; see the notes after them.", "values": {"electronic_permittivity": 3.86, "refractive_index": 1.96, "principal_refractive_indices": [1.915, 1.971, 2.005], "birefringence": 0.09, "reflectance_below_the_gap": 0.106, "electronic_polarisability_Å3_per_formula_unit": 25.3, "electronic_permittivity_tensor": [[3.68, 0, -0.04], [0, 4.02, 0], [-0.04, 0, 3.87]], "born_charges_e": [{"site": "Ba", "mean": 2.83, "tensor": [[2.81, 0, 0.11], [0, 2.86, 0], [0.12, 0, 2.82]]}, {"site": "Ti1", "mean": 5.62, "tensor": [[5.52, 0, 0.18], [0, 5.8, 0], [0.53, 0, 5.56]]}, {"site": "Ti2", "mean": 3.75, "tensor": [[4.0, -0.61, 0.19], [-0.52, 3.69, -0.07], [0.25, -0.04, 3.55]]}, {"site": "B1", "mean": 2.57, "tensor": [[2.86, 0, -1.07], [0, 3.42, 0], [-0.88, 0, 1.42]]}, {"site": "B2", "mean": 2.65, "tensor": [[2.03, 0, -1.36], [0, 3.31, 0], [-1.88, 0, 2.6]]}, {"site": "B3", "mean": 2.67, "tensor": [[2.24, 1.05, -1.06], [0.6, 3.53, 0.16], [-1.12, 0.58, 2.23]]}, {"site": "O1", "mean": -2.1, "tensor": [[-2.13, 0, -0.11], [0, -3.11, 0], [-0.16, 0, -1.07]]}, {"site": "O2", "mean": -2.18, "tensor": [[-2.1, 0, -0.1], [0, -3.22, 0], [-0.02, 0, -1.21]]}, {"site": "O3", "mean": -2.2, "tensor": [[-1.82, 0.62, 0.77], [0.82, -1.86, -0.15], [0.64, -0.14, -2.91]]}, {"site": "O4", "mean": -2.22, "tensor": [[-2.56, -1.26, 0.35], [-1.16, -2.47, -0.1], [0.24, 0, -1.62]]}, {"site": "O5", "mean": -2.34, "tensor": [[-2.58, -1.38, -0.07], [-1.41, -3.4, -0.28], [-0.15, -0.44, -1.04]]}, {"site": "O6", "mean": -2.09, "tensor": [[-1.48, 0.21, 0.47], [0.42, -1.84, -0.24], [0.65, -0.28, -2.95]]}, {"site": "O7", "mean": -2.26, "tensor": [[-2.29, 0.95, 0.53], [0.87, -2.18, -0.09], [0.63, -0.28, -2.32]]}]}, "structure": {"cell": {"a": 7.783, "b": 9.63, "c": 6.251, "beta": 112.01}, "sites": [["Ba", "2a", 0, 0, 0], ["Ti", "2a", 0, 0.4415, 0], ["Ti", "4c", 0.2253, 0.7708, 0.5589], ["B", "2b", 0, 0.0514, 0.5], ["B", "2b", 0, 0.4935, 0.5], ["B", "4c", 0.2194, 0.7168, 0.0628], ["O", "2b", 0, 0.6349, 0.5], ["O", "2b", 0, 0.9065, 0.5], ["O", "4c", 0.0603, 0.4209, 0.346], ["O", "4c", 0.104, 0.1196, 0.4014], ["O", "4c", 0.1806, 0.5758, 0.0287], ["O", "4c", 0.1835, 0.7886, 0.224], ["O", "4c", 0.1988, 0.2825, 0.0749]], "relaxed_in": "r²SCAN+U (U = 1.4 eV on Ti)", "starting_structure": "a calculated one from the Alexandria database"}, "ground_state": {"method": "r²SCAN+U", "program": "dft", "energy_above_hull_meV_per_atom": 38, "magnetic_order": "antiferromagnetic", "kind_of_order_is_decided_in_this_method": false}, "notes_on_the_results": {"notes": ["Where the gap without exact exchange is narrow or closed, as it is here, HSE06's electronic permittivity can be far off.", "The remaining notes are on the crystal's structure and ground state.", "The crystal's relaxation began in space group R32 with 20 atoms in the primitive cell, and didn't keep that symmetry.", "Against the structure on which the magnetic orders were first compared, the lowest one's relaxation strains the crystal by up to 1.3% and shifts atoms by up to 0.09 Å."]}, "run_times": {"this_property": ["HSE06 single point (40 atoms, 24 k-points, spin-polarised): 23 min on 16 vCPUs (Intel Xeon).", "HSE06 DFPT permittivity and Born charges with their ground state (40 atoms, 24 k-points, further k-points of its own for the field's response, spin-polarised): 23 min on 32 vCPUs (Intel Xeon).", "Together these used 18 vCPU-hours."]}}